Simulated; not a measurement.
{"formula": "Sr2V2O7", "space_group": "C2/m", "property": "point defect", "of": {"defect": "Sr vacancy"}, "method": {"name": "HSE06 supercell at one k-point, with the atoms held where r²SCAN left them after a search in PBEsol, and corrected for its size", "program": "VASP 6.6.1, with our DFT code for the band gap and the permittivities, and pydefect 0.10.1 for the correction", "known_error": "This sort of defect wasn't checked systematically, but donors' levels deeper than 0.1 eV were 0.3 eV from measured ones on average, and anion vacancies' 0.5 eV; it binds localised holes less deeply than our study in r²SCAN, by up to 2 eV in the widest gaps."}, "notes": ["Charges from +2 to −2 were calculated, in a supercell of 55 atoms whose images lie 9.7 Å apart. There, at one mean-value k-point, away from Γ, VASP relaxed 25 defect structures with PBEsol, and then, with r²SCAN, the best at each charge that the defect held. A relaxation stops, often at its first step in the second functional, once it is predicted to gain under 4 meV more in the first or 8 meV in the second, and that gain is counted. One that runs out of steps may have up to 50 meV left. The size correction (after Kumagai and Oba) uses a static permittivity of 7.9 to 9.2 by axis.", "Only the nearest neighbours are listed, so longer bonds may be left out.", "In such a compound of V, HSE06's gap may be too wide as well as too narrow, and the levels' depths err with it.", "The remaining notes are on the crystal's structure and ground state.", "In our tests on thirteen oxides of pentavalent V, the gap in r²SCAN was from 13% narrower than the measured one to 30% wider, and more often wider."], "caution": "Some of these results are doubtful; see the notes after them.", "values": {"host_band_gap_eV": 4.89, "stable_charges": [0, -2], "transition_levels": [{"charges": "0/-2", "above_valence_band_eV": 1.45, "below_conduction_band_eV": 3.45}]}, "structure": {"cell": {"a": 7.604, "b": 9.711, "c": 4.994, "beta": 101.29}, "sites": [["Sr", "4g", 0, 0.3012, 0], ["V", "4i", 0.2186, 0, 0.4168], ["O", "2c", 0, 0, 0.5], ["O", "4i", 0.3717, 0, 0.7096], ["O", "8j", 0.2408, 0.143, 0.2331]], "relaxed_in": "r²SCAN", "starting_structure": "a calculated one from the Alexandria database"}, "ground_state": {"method": "r²SCAN", "program": "our DFT code", "energy_above_hull_meV_per_atom": 26, "magnetic_order": "none"}, "notes_on_the_results": {"notes": ["VASP then ran HSE06 on three of the defect's structures and on the perfect cell, with the atoms held. Those are the states that were stable in r²SCAN or might become so, and the hybrid hasn't tested any other charge. The valence-band top is the perfect cell's highest level, moved by r²SCAN's step from its k-point to the true top, and the gap of 4.9 eV is HSE06's by our DFT code.", "As the Fermi level rises through the gap, the defect's charge goes from 0 to −2. (0/−2) lies 1.45 eV above the valence-band top and 3.45 eV below the conduction-band bottom. It takes more than one electron at once (negative U), and there the charge −1 lies 0.43 eV higher. No positive state was found to be stable in the gap.", "Counting from the valence-band top, the study from r²SCAN's energies, in the same gap, has (0/−1) unsettled at 1.23 eV; (−1/−2) at 1.61 eV. That study's energy at a charge of −1 isn't plain r²SCAN's, whose self-interaction tends to spread a carrier. The trapped hole's energy is taken from its orbital, as calculated in the same structure without that carrier.", "At a charge of −2, one O atom nearby moves 1.0 Å, and then has 2 V at 1.81 Å, while 2 other O atoms move 0.7 Å away from the site. At a charge of 0, one O atom nearby moves 1.3 Å, and then has 1 O at 1.45 Å, while 4 other O atoms move 0.7 to 1.1 Å.", "At a charge of −1, HSE06 leaves a force of 1.5 eV/Å, net of any in the perfect cell, on an atom of a localised state that misses being stable by 0.43 eV, so that state might gain up to some tenths of an eV by relaxing. With self-interaction taken out, the study in r²SCAN traps a hole 1.61 eV from the valence-band top, at a charge of −1. Methods can differ by half an eV or more on such a carrier, even on one structure.", "At a charge of +2 and 0 at least one starting structure didn't settle, or rearranged the whole cell, and is left out. At a charge of 0 or above, the vacancy's holes can bond the anions around it in many ways. So further starting structures brought those anions together, or moved one towards the empty site. The most promising new structures, if any, were also relaxed in r²SCAN, and count where it finds them clearly lower. A still lower one isn't ruled out.", "The remaining notes are on the crystal's structure and ground state.", "The crystal lies 26 meV per atom above another structure of this formula, in space group P4_1."]}, "run_times": {"this_property": ["Our DFT code, r²SCAN single point (11 atoms, 48 k-points): 9 s on 4 vCPUs (AMD EPYC).", "Our DFT code, HSE06 single point with band energies (11 atoms, 36 k-points, bands at 4 k-points): 41 s on 16 vCPUs (AMD EPYC).", "Our DFT code, r²SCAN single point with band energies (11 atoms, 135 k-points, bands at 4 k-points): 10 s on 4 vCPUs (AMD EPYC).", "Our DFT code, r²SCAN DFPT Γ-point phonons, permittivity and Born charges with their ground state (11 atoms, 48 k-points, further k-points of its own for the field's response): 23 s on 16 vCPUs (AMD EPYC).", "pydefect, finite-size charge corrections, 26 runs: 2 s each on 4 vCPUs, summing to 52 s.", "Its runs, timed or not, include those on the perfect crystal, and the semilocal search for the defect's structures."]}}